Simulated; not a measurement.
{"formula": "TlPbSnBr5", "space_group": "C2/c", "property": "Mössbauer parameters", "of": {"nucleus": "119Sn"}, "method": {"name": "r²SCAN+rVV10", "program": "dft", "known_error": "In our tests its isomer shifts missed 27 measured ones by 0.12 mm/s on average, and its splittings were typically a quarter off, and too large for tin(II)."}, "notes": ["The parameters are for atoms at rest. Velocities are for the γ ray of 23.87 keV. The splitting has the sign of eQVzz, for the excited level's tabulated quadrupole moment Q of −132 mb (Stone, IAEA, INDC(NDS)-0833, 2021).", "The isomer shift is against CaSnO₃ or SnO₂, from the density at the nucleus by a straight line that is fitted to the measured shifts of 27 sites. How well it ranks similar crystals hasn't been tested.", "Spin–orbit coupling is left out, which can move the gradients at and beside Tl, Pb and Sn. In our tests it moved some heavy elements' by next to nothing, and Bi's in Bi₂Se₃ by over half.", "The remaining notes are on the crystal's structure and ground state.", "Without spin–orbit coupling, the gap in r²SCAN+rVV10 of a halide of Tl or Pb is typically about 10% too narrow.", "With spin–orbit coupling a gap in r²SCAN+rVV10 is usually too narrow, so it needn't be nearer the real one than the gap without."], "structure": {"cell": {"a": 10.666, "b": 11.732, "c": 10.217, "beta": 112.62}, "sites": [["Tl", "4e", 0, 0.0839, 0.25], ["Pb", "4c", 0.25, 0.25, 0], ["Sn", "4e", 0, 0.5069, 0.25], ["Br", "4e", 0, 0.8116, 0.25], ["Br", "8f", 0.0137, 0.3398, 0.0691], ["Br", "8f", 0.2045, 0.0105, 0.0868]], "relaxed_in": "r²SCAN+rVV10", "starting_structure": "a calculated one from the Alexandria database"}, "values": {"sites": {"Sn": {"isomer_shift_mm_per_s": 3.89, "quadrupole_splitting_mm_per_s": 0.63, "Vzz_1e21_V_per_m2": -7.42, "asymmetry": 0.44, "Vzz_axis": "along b"}}}, "ground_state": {"method": "r²SCAN+rVV10", "program": "dft", "energy_above_hull_meV_per_atom": 86, "magnetic_order": "none"}, "notes_on_the_results": {"notes": ["By Löwdin's projections, Sn's valence shell holds 1.91 s and 1.51 p electrons, of which the p orbital along the axis of Vzz holds 0.56 electrons, and the two across it 0.48 each on average. These counts move charge from anions to cations, so they compare only between sites with like neighbours, and to about 0.03 electron. In our tests an imbalance of under 0.2 electron followed the gradient poorly. In a few test crystals an s electron was worth about +3.6 mm/s of shift, and a p electron −0.4."]}, "run_times": {"this_property": ["r²SCAN+rVV10 single point with electric field gradients (16 atoms, 96 k-points): 16 s on 16 vCPUs (Intel Xeon).", "r²SCAN+rVV10 single point (16 atoms, 96 k-points): 39 s on 16 vCPUs (Intel Xeon).", "Together these used 15 vCPU-minutes."]}}